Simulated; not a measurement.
{"formula": "Cs2NaIF6", "space_group": "P-1", "property": "effective masses", "method": {"name": "r²SCAN without spin–orbit coupling or phonons, as the bare bands' conductivity masses, averaged over each edge's carriers at 300 K", "program": "The DFT code and BoltzTraP2 26.3.1"}, "notes": ["A carrier's mass is the harmonic mean over directions.", "The distance to the next band is the least at one k-point, among the states within 0.1 eV of the edge.", "Spin–orbit coupling on its heavy atoms can change the masses markedly.", "Coordinates of k are in the reciprocal axes of the conventional cell.", "The remaining notes are on the crystal's structure and ground state.", "The gap of a halide in r²SCAN is typically 25 to 35% too narrow, by our tests.", "With spin–orbit coupling a gap in r²SCAN is usually too narrow, so it needn't be nearer the real one than the gap without."], "caution": "Some of these results are doubtful; see the notes after them.", "structure": {"cell": {"a": 5.845, "b": 5.954, "c": 6.805, "alpha": 110.68, "beta": 110.66, "gamma": 91.6}, "sites": [["Cs", "2i", 0.2344, 0.741, 0.4842], ["Na", "1a", 0, 0, 0], ["I", "1e", 0.5, 0.5, 0], ["F", "2i", 0.1969, 0.6647, 0.9624], ["F", "2i", 0.2169, 0.1902, 0.3762], ["F", "2i", 0.2795, 0.18, 0.904]], "relaxed_in": "r²SCAN", "starting_structure": "a calculated one from the Alexandria database"}, "values": {"electron_mass_mₑ": 3.9, "electron_masses_by_direction_mₑ": {"at 11° from [01−1]": 2.9, "at 20° from [1−10]": 3.1, "at 8° from [111]": 9.7}, "electron_density_of_states_mass_mₑ": 5.1, "effective_density_of_conduction_states_at_300_K_per_cm3": 2.9e+20, "conduction_bottom_at": "zone-boundary point k = (0, 0.5, 0)", "distance_to_the_next_conduction_band_eV": 0.14, "hole_mass_mₑ": 6.9, "hole_masses_by_direction_mₑ": {"at 14° from the normal to the ac plane": 5.3, "at 13° from [101]": 6.9, "at 15° from [10−1]": 10}, "hole_density_of_states_mass_mₑ": 13, "effective_density_of_valence_states_at_300_K_per_cm3": 1.2e+21, "valence_top_at": "zone-boundary point k = (0, 0, 0.5)", "distance_to_the_next_valence_band_eV": 0.0}, "ground_state": {"method": "r²SCAN", "program": "dft", "energy_above_hull_meV_per_atom": 50, "magnetic_order": "none"}, "notes_on_the_results": {"on_the_method": {"known_error": "We have no test on bands as narrow as its electrons' and holes', whose masses depend strongly on the functional, and whose real carriers often hop as small polarons."}}, "run_times": {"this_property": ["r²SCAN single point with band energies, 4 runs (10 atoms, 48 k-points): from 12 s (bands at 307 k-points) to 18 s (bands at 320 k-points) on 16 vCPUs (Intel Xeon), summing to 61 s.", "r²SCAN single point with band energies (10 atoms, 48 k-points, bands at 41 k-points): 13 s on 4 vCPUs (Intel Xeon).", "BoltzTraP2, band interpolation and Boltzmann transport (10 atoms, 8 bands, 456 irreducible k-points): 11 s on 4 vCPUs (AMD EPYC).", "Together these used 18 vCPU-minutes."]}}